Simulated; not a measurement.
{"series": "Exchange of Me in MMe2Cl with HF, in the gas", "what_changes": "the central atom, M", "about": "These values are gathered from the members' own records, and the series may have further members that aren't given here. A pair of members is compared in the methods that have both. The methods disagree on it if two put it in opposite orders, each by more than any stated margin, and it's otherwise too close to tell if one is within that margin. Signs are counted likewise. A percentage is null where the mean size is within the margin. Agreement between methods doesn't show that they're right.", "quantities": [{"quantity": "the reaction's enthalpy at 298 K, in kJ/mol", "methods_and_checks": ["Single points, in Gaussian bases, on PBE0-D3(BJ) structures, with shared vibrational and spin–orbit terms. CCSD(T) is in a triple-zeta basis, with MP2's correction to quadruple zeta. A member may never have been made. The check that follows covers only the members that are marked as within it. On 30 measured exchange enthalpies (nearly all the mean, per ligand, of replacing all of a centre's halides, methyls or hydrides with HF or water), ωB97M-V is off by a mean of 5 kJ/mol (11%), and passes the marks that were set beforehand."], "members": [{"member": "AlMe2Cl", "note": "It's within the check.", "ωB97M-V": -179.6, "PBE0-D3(BJ)": -172.2, "r²SCAN-D4": -185.7, "ωB97M(2)": -181.0, "CCSD(T)": -184.1}, {"member": "GaMe2Cl", "note": "It's within the check.", "ωB97M-V": -94.0, "PBE0-D3(BJ)": -89.8, "r²SCAN-D4": -102.0, "ωB97M(2)": -96.6, "CCSD(T)": -91.0}, {"member": "InMe2Cl", "ωB97M-V": -81.3, "PBE0-D3(BJ)": -76.3, "r²SCAN-D4": -90.6, "ωB97M(2)": -82.9, "CCSD(T)": -75.2}], "agreement": {"margin": 4.0, "all methods": {"on_each_member's_sign": {"agree": 3, "disagree": 0}, "on_each_pair's_order": {"agree": 3, "disagree": 0}}, "PBE0-D3(BJ) against ωB97M-V": {"on_each_member's_sign": {"agree": 3, "disagree": 0}, "on_each_pair's_order": {"agree": 3, "disagree": 0}, "mean_difference": 5.53, "mean_absolute_difference_as_percent_of_the_mean_size": 4.7, "mean_absolute_difference_in_changes_between_members_as_percent_of_their_mean_size": 3.3}, "r²SCAN-D4 against ωB97M-V": {"on_each_member's_sign": {"agree": 3, "disagree": 0}, "on_each_pair's_order": {"agree": 3, "disagree": 0}, "mean_difference": -7.8, "mean_absolute_difference_as_percent_of_the_mean_size": 6.6, "mean_absolute_difference_in_changes_between_members_as_percent_of_their_mean_size": 3.3}, "ωB97M(2) against ωB97M-V": {"on_each_member's_sign": {"agree": 3, "disagree": 0}, "on_each_pair's_order": {"agree": 3, "disagree": 0}, "mean_difference": -1.87, "mean_absolute_difference_as_percent_of_the_mean_size": 1.6, "mean_absolute_difference_in_changes_between_members_as_percent_of_their_mean_size": 1.2}, "CCSD(T) against ωB97M-V": {"on_each_member's_sign": {"agree": 3, "disagree": 0}, "on_each_pair's_order": {"agree": 3, "disagree": 0}, "mean_difference": 1.53, "mean_absolute_difference_as_percent_of_the_mean_size": 3.8, "mean_absolute_difference_in_changes_between_members_as_percent_of_their_mean_size": 10.8}}}, {"quantity": "the saddle point's enthalpy over the separate reactants at 298 K, in kJ/mol", "methods_and_checks": ["Single points, in Gaussian bases, on PBE0-D3(BJ) structures, with shared vibrational and spin–orbit terms. CCSD(T) is in a triple-zeta basis, with MP2's correction to quadruple zeta. A member may never have been made. The check that follows covers only the members that are marked as within it. A check on 9 measured activation energies (of β-hydride elimination from alkyls of B, Al and Ga, and of the decay of SiH4, Si2H6 and GeH4) missed its marks, as only 5 gave a saddle in PBE0. With ωB97M-V added for such saddles, 9 of the same cases give one, and ωB97M-V is off by a mean of 10 kJ/mol (6.3%), and most on Si2H6, whose saddle lies under its products. Its changes between like molecules are 83% off, and too few are clear for a verdict. Any complex of the two reactants isn't calculated here. Where a Lewis acid meets a base such as NH3 or H2O, the barrier from their complex can be higher by 100 kJ/mol or more."], "members": [{"member": "AlMe2Cl", "note": "The saddle lies below the separate reactants, which first bind to each other.", "ωB97M-V": -22.3, "PBE0-D3(BJ)": -27.0, "r²SCAN-D4": -37.3, "ωB97M(2)": -17.1, "CCSD(T)": -16.9}, {"member": "GaMe2Cl", "ωB97M-V": 36.1, "PBE0-D3(BJ)": 29.8, "r²SCAN-D4": 16.3, "ωB97M(2)": 39.6, "CCSD(T)": 44.5}, {"member": "InMe2Cl", "ωB97M-V": 27.1, "PBE0-D3(BJ)": 22.8, "r²SCAN-D4": 7.9, "ωB97M(2)": 30.8, "CCSD(T)": 37.6}], "agreement": {"margin": 4.0, "all methods": {"on_each_member's_sign": {"agree": 3, "disagree": 0}, "on_each_pair's_order": {"agree": 3, "disagree": 0}}, "PBE0-D3(BJ) against ωB97M-V": {"on_each_member's_sign": {"agree": 3, "disagree": 0}, "on_each_pair's_order": {"agree": 3, "disagree": 0}, "mean_difference": -5.1, "mean_absolute_difference_as_percent_of_the_mean_size": 17.9, "mean_absolute_difference_in_changes_between_members_as_percent_of_their_mean_size": 3.4}, "r²SCAN-D4 against ωB97M-V": {"on_each_member's_sign": {"agree": 3, "disagree": 0}, "on_each_pair's_order": {"agree": 3, "disagree": 0}, "mean_difference": -18.0, "mean_absolute_difference_as_percent_of_the_mean_size": 63.2, "mean_absolute_difference_in_changes_between_members_as_percent_of_their_mean_size": 8.2}, "ωB97M(2) against ωB97M-V": {"on_each_member's_sign": {"agree": 3, "disagree": 0}, "on_each_pair's_order": {"agree": 3, "disagree": 0}, "mean_difference": 4.13, "mean_absolute_difference_as_percent_of_the_mean_size": 14.5, "mean_absolute_difference_in_changes_between_members_as_percent_of_their_mean_size": 2.9}, "CCSD(T) against ωB97M-V": {"on_each_member's_sign": {"agree": 3, "disagree": 0}, "on_each_pair's_order": {"agree": 3, "disagree": 0}, "mean_difference": 8.1, "mean_absolute_difference_as_percent_of_the_mean_size": 28.4, "mean_absolute_difference_in_changes_between_members_as_percent_of_their_mean_size": 8.7}}}]}